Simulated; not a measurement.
{"formula": "AgCrHfS4", "space_group": "Imma", "property": "refractive index and optical absorption", "method": {"name": "r²SCAN by independent particles, moved to HSE06's gap, without excitons, local fields, phonons or spin–orbit coupling", "program": "dft", "known_error": "We have no test on magnets, and in our tests on 54 other crystals with direct gaps over 1.2 eV, it missed the refractive index measured below the gap by 3% on average."}, "notes": ["In a magnet one shift for all transitions is crude, and those within an ion's own shell, which colour many such crystals, are missing.", "HSE06 can open a false gap in a magnetic chalcogenide, pnictide or intermetallic compound of V, Cr, Fe, Co or Ni that is really a metal, or make a real gap far too wide: in one of our tests three times the measured one.", "The onsets share the error of HSE06's gap. In our tests on 44 magnetic insulators of 3d metals, HSE06 missed the measured gap, mostly an edge of absorption, by 0.7 eV on average, and was usually too wide.", "The remaining notes are on the crystal's structure and ground state.", "r²SCAN can choose the wrong magnetic order, or give one to a crystal that really has none."], "caution": "Some of these results are doubtful; see the notes after them.", "structure": {"cell": {"a": 7.366, "b": 7.474, "c": 10.364}, "sites": [["Ag", "4e", 0, 0.25, 0.6372], ["Cr", "4c", 0.25, 0.25, 0.25], ["Hf", "4a", 0, 0, 0], ["S", "8h", 0, 0.0351, 0.2439], ["S", "8i", 0.235, 0.25, 0.0131]], "relaxed_in": "r²SCAN", "starting_structure": "a calculated one from the Materials Project"}, "values": {"refractive_index_at_long_wavelengths": 2.87, "electronic_permittivity": 8.26, "refractive_index_at_589_nm": 3.36, "refractive_index_at_589_nm_by_polarisation": {"along a": 3.4, "along b": 3.43, "along c": 3.27}, "birefringence_at_long_wavelengths": 0.046, "birefringence_at_589_nm": 0.162, "abbe_number": null, "onset_of_direct_absorption_at_1_per_μm_eV": 1.75, "onset_above_band_gap_eV": 0.12, "onset_of_direct_absorption_at_10_per_μm_eV": 2.38, "direct_absorption_at_589_nm_per_μm": 4.9, "efficiency_of_an_ideal_solar_cell_0.5_μm_thick_by_direct_absorption_percent": 26.0}, "ground_state": {"method": "r²SCAN", "program": "dft", "energy_above_hull_meV_per_atom": 3, "magnetic_order": "antiferromagnetic"}, "notes_on_the_results": {"notes": ["Every transition is moved up by 0.57 eV, which makes the least direct gap 1.62 eV, as in HSE06. That is also its band gap.", "The transition across r²SCAN's least direct gap is weak: its Kane energy 2|p|²/m is 0.31 eV, as a mean over polarisations (0.00 along a, 0.00 along b and 0.93 along c). The first transition at that point whose mean Kane energy is 1 eV or more lies 0.78 eV higher.", "Some polarisation reaches 1 per μm at 1.68 eV, and at 1.82 eV all of them do, a spread of 0.14 eV. By axis, it is first reached at 1.74 eV along a, 1.82 eV along b and 1.68 eV along c.", "Up to 9 eV, the mean ε₂, smoothed by 0.1 eV, has peaks of 11 at 3.8 eV and 6.4 at 6.3 eV.", "Light of 589 nm lies above the direct gap, so the index there is the real part of a complex one, which we haven't tested and which can change fast with the wavelength. The mean index rises by 0.1210 from 656 to 486 nm, for an Abbe number of 19.6, which doesn't count, since the crystal absorbs at or near those wavelengths.", "Sunlight (AM1.5G) offers 24.7 mA/cm² above the band gap of 1.62 eV, of which a film 500 nm thick on a mirror, with no reflection at its front, absorbs 21.4. With only the radiative loss of a perfect absorber with that gap, a film's efficiency would be 26.0%.", "The remaining notes are on the crystal's structure and ground state.", "The crystal's relaxation began in space group I2_12_12_1 with 14 atoms in the primitive cell, and ended within 0.03 Å of the higher symmetry of space group Imma.", "Learned potentials relaxed some other structures of this formula and put them higher, and DFT didn't calculate them, so one may still be lower.", "Without a U, the gap in r²SCAN of a compound with moments on an open d shell can be several times too narrow."]}, "run_times": {"this_property": ["HSE06 single point with band energies (28 atoms, 18 k-points, bands at 6 k-points, spin-polarised): 68 s on 32 vCPUs (AMD EPYC).", "r²SCAN single point with independent-particle optics (28 atoms, 64 k-points, 315 bands, k·p interpolation between the k-points, spin-polarised): 2.5 min on 16 vCPUs (AMD EPYC).", "r²SCAN single point with independent-particle optics (28 atoms, 64 k-points, 1 k-point for the optics, 80 empty bands, spin-polarised): 55 s on 16 vCPUs (AMD EPYC).", "Together these used 91 vCPU-minutes."]}}